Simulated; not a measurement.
{"subject": "Diffusion of one Mn adatom on Ni(111) under 1.5% of biaxial compression", "series": ["Adatoms on Ni(111) under 1.5% of biaxial compression, in which the adatom changes", "Mn adatoms on Ni(111), under strain, in which the biaxial strain changes"], "substrate": "The cell has Ni₆₄ and one adatom, in 9.90 × 9.90 Å at 60°, and is 22.0 Å high. It was cut from the fcc crystal (a = 3.554 Å in RPBE), with close-packed rows along x, and its lowest 32 atoms are held. In RPBE the slab's moments of over 0.3 μB are all parallel. The clean slab was relaxed in each semilocal method, also from one random shake, which found nothing lower by over 0.02 eV. No other reconstruction was tried, whatever the real face does.", "method": {"RPBE": "Plane-wave PAW in the DFT code, with a cutoff of 420 eV (the middle of a smooth one), 3 × 3 k-points centred on Γ, Gaussian smearing of 0.15 eV extrapolated to zero, and a dipole correction. Spin is collinear, with a free moment. Each site and saddle is converged to 0.03 eV/Å on DFT's own forces, and each saddle's DFT curvature along its path is negative or nearly zero, unless a doubt says otherwise. Forces had an SCF tolerance of 1e-6 eV an atom, which is looser than the default. Each energy had the default, and the program's search for lower electronic states. In a magnetic slab that search keeps the order of the slab's moments.", "r²SCAN+rVV10": "Converged in the same way at its own lattice constant (-2.5%), with a cutoff of 510 eV. Its points began at RPBE's, and it had no search of its own for other sites or paths.", "search": "The learned potential PET-OMat-S v1.0.0, corrected to this case's 10 RPBE points, proposed the structures. From 6 unlike places it found 2 sites and traced 1 path between sites, and 4 exchanges with one surface atom, of which DFT followed the lowest if it came within about 0.6 eV of the hops. Every energy here is DFT's, but which sites a saddle joins, and the stability of each point in other directions, rest on that corrected potential. An exchange that DFT didn't follow can still end far below the adatom's lowest site.", "left_out": "The energies have no zero-point or thermal part, and no spin–orbit coupling. The cell is neutral, and the surface has no defects but those named."}, "known_errors": ["No measurement on a strained, capped, alloyed or partly covered metal was compared. Against 87 measured barriers on flat faces, mostly of metals, r²SCAN+rVV10's median error is 26% (0.08 eV), more often too high than too low, which misses our mark of 20%. Between cases that share an adatom or a substrate and differ by over 0.1 eV, it has the right order in 169 of 186 pairs, with a mean error of 47% of the mean difference. The measurements have errors too, and those of different laboratories sometimes differ severalfold. On the 67 that all three have, the median errors are 25% in r²SCAN+rVV10, 26% in PBEsol and 19% in RPBE.", "Against 26 measured adsorption energies of metal atoms, nearly all on metals, r²SCAN+rVV10's median error is 26% (0.53 eV; always guessing the measured median gives 15%), and it binds too strongly in 21. That misses our mark of 10%.", "A harder search from other starts, begun on another potential, was made for 24 random cases of this sort. It changed none of 31 barriers by over 0.03 eV, and 2 more had a value in only one of the searches. Rearranged structures are only met by chance, and it met one over 0.1 eV below the usual search's lowest in 1 of those cases. In one its lowest site was 1.6 eV (20%) higher.", "In 15 random cases on flat metals, two more layers with a finer k-mesh and more vacuum changed barriers by a mean of 0.01 eV (2% of their mean size) and at most 0.03 eV, and adsorption energies by a mean of 0.04 eV (1% or less of their mean size) and at most 0.14 eV. In 1 case the larger cell gave no barrier. In one more the two cells' lowest sites were unlike structures, 2.8 eV apart.", "In 11 random cases on flat metals, a wider cell changed barriers by a mean of 0.01 eV (3% of their mean size) and at most 0.07 eV, and adsorption energies by a mean of 0.04 eV (1% of their mean size) and at most 0.11 eV. In one more the two cells' lowest sites were unlike structures, 1.1 eV apart."], "meanings": "An adsorption energy is from the clean slab and the free atom, and is negative where the atom binds. A barrier for hopping is the highest saddle on the lowest route that was found from the adatom's lowest site to a copy of it, less that site's energy. A structure counts as rearranged, and not as a site, if an atom of the slab has left its place, or if the adatom lies over 2 Å below where it would touch the slab from above (by covalent radii).", "energies_eV": {"barrier for hopping, in the easiest direction": {"RPBE": 0.051, "r²SCAN+rVV10": 0.067}, "adsorption energy": {"RPBE": -2.912, "r²SCAN+rVV10": -3.421}}, "rates_per_second": {"about": "At 25, 100, 250 and 400 °C, for crossing one copy of that saddle from the site that its barrier counts from, by transition-state theory with no tunnelling or recrossing. Every method takes RPBE's prefactors, which treat the adatom alone, on a held slab, as a quantum harmonic oscillator. The prefactors haven't been checked against measurements, and an error of 0.1 eV in a barrier changes a rate 49-fold at 25 °C and 5.6-fold at 400 °C.", "hopping, in the easiest direction": {"prefactor": "1.7e12, 1.7e12, 1.7e12, 1.7e12 (from vibrations of 2.3, 2.3 and 6.0 THz at the site, and 3.1 and 6.1 THz across the saddle)", "RPBE": "2.4e11, 3.5e11, 5.6e11, 7.2e11", "r²SCAN+rVV10": "1.3e11, 2.1e11, 3.9e11, 5.4e11"}}, "routes_in_RPBE": {"barrier for hopping, in the easiest direction": "Routes of this height span the whole plane. On the corrected potential one of them has 2 moves, of 1.4 and 1.4 Å, and advances by (-1.2, -2.1) Å."}, "sites_and_saddles_in_RPBE": {"lowest site": {"place": "an hcp hollow (above an atom of the second layer)", "nearest_neighbours_A": "3 Ni at 2.41", "height_over_the_clean_slab's_outermost_atom_A": 1.92, "most_displaced_atom_of_the_slab": "Ni, by 0.03 Å", "adatom's_Bader_charge_e": 0.54, "adatom's_Hirshfeld_moment_muB_along_the_top_layer's": 4.38, "change_in_the_work_function_eV": -0.78, "atoms_around_the_adatom_A": "Mn 0.00 0.00 0.00; Ni 1.27 0.72 -1.92; Ni -1.27 0.72 -1.92; Ni 0.00 -1.47 -1.92; Ni 0.00 2.84 -1.89; Ni -2.47 -1.43 -1.89; Ni 2.47 -1.43 -1.89; Ni 0.00 -0.01 -3.98"}, "saddle of the hop": {"energy_over_the_lowest_site_eV": 0.051, "place": "a bridge", "nearest_neighbours_A": "2 Ni at 2.35, 1 Ni at 2.77", "height_over_the_clean_slab's_outermost_atom_A": 1.92, "most_displaced_atom_of_the_slab": "Ni, by 0.08 Å", "adatom's_Bader_charge_e": 0.54, "adatom's_Hirshfeld_moment_muB_along_the_top_layer's": 4.41, "change_in_the_work_function_eV": -0.78, "adatom's_rough_share_of_the_motion_along_the_path": 0.98, "atoms_around_the_adatom_A": "Mn 0.00 0.00 0.00; Ni -1.29 -0.05 -1.96; Ni 1.29 -0.05 -1.96; Ni 0.00 2.06 -1.85; Ni 0.00 -2.17 -1.85; Ni -2.48 2.09 -1.91; Ni 2.48 2.09 -1.91; Ni -2.48 -2.20 -1.91; Ni 2.48 -2.20 -1.91; Ni 0.00 -0.78 -3.98; Ni -3.72 -0.06 -1.93; Ni 3.72 -0.06 -1.93"}, "other site 1": {"energy_over_the_lowest_site_eV": 0.018, "place": "an fcc hollow (above no atom of the second layer)", "nearest_neighbours_A": "3 Ni at 2.42", "height_over_the_clean_slab's_outermost_atom_A": 1.94, "most_displaced_atom_of_the_slab": "Ni, by 0.03 Å", "adatom's_Bader_charge_e": 0.54, "adatom's_Hirshfeld_moment_muB_along_the_top_layer's": 4.4, "change_in_the_work_function_eV": -0.79, "atoms_around_the_adatom_A": "Mn 0.00 0.00 0.00; Ni -1.26 -0.73 -1.93; Ni 0.00 1.45 -1.93; Ni 1.26 -0.73 -1.93; Ni -2.47 1.43 -1.91; Ni 2.47 1.43 -1.91; Ni 0.00 -2.86 -1.91"}}, "clean_surface": {"work_function_eV": {"RPBE": 4.92, "r²SCAN+rVV10": 5.04}, "top_layer's_d_band_centre_from_the_Fermi_level_eV": {"RPBE": {"Ni": -1.44}}, "largest_Hirshfeld_moment_of_an_atom_muB": {"RPBE": 0.69, "r²SCAN+rVV10": 0.82}}, "free_atom": {"moment_muB": {"RPBE": 5.0, "r²SCAN+rVV10": 5.0}}, "run_times": ["r²SCAN+rVV10 relaxation of a bulk metal in the DFT code (1 atoms): 9 s on 8 vCPUs (AMD EPYC).", "r²SCAN+rVV10 relaxation of a clean slab (64 atoms): 309 s on 16 vCPUs (AMD EPYC).", "RPBE relaxation of a bulk metal in the DFT code (1 atoms): 8 s on 8 vCPUs (AMD EPYC).", "RPBE relaxation of a clean slab, 2 runs (64 atoms): 27 to 422 s each on 16 vCPUs (AMD EPYC, AMD EPYC 9755).", "search for sites and paths on the learned potential PET-OMat-S v1.0.0 (65 atoms): 252 s on 8 vCPUs (AMD EPYC).", "RPBE single points that steer the search in the DFT code, 3 runs (65 atoms): 12 to 19 s each on one H100.", "search for sites and paths on the learned potential PET-OMat-S v1.0.0, corrected to the DFT points so far, 2 runs (65 atoms): 81 to 199 s each on 8 vCPUs (AMD EPYC, Intel Xeon).", "RPBE points that settle a minimum, and its search for lower states, in the DFT code, 2 runs (65 atoms): 27 to 32 s each on one H100.", "RPBE points that settle a saddle, and its search for lower states, in the DFT code (65 atoms): 31 s on one H100.", "RPBE single point of a clean slab, with the search for lower states, in the DFT code (64 atoms): 263 s on 16 vCPUs (Intel Xeon).", "RPBE states of a free atom in the DFT code (1 atoms): 13 s on 8 vCPUs (AMD EPYC).", "RPBE single points for the adatom's vibrations in the DFT code, 2 runs (65 atoms): 22 to 27 s each on one H100.", "r²SCAN+rVV10 single point of a clean slab, with the search for lower states, in the DFT code (64 atoms): 328 s on 16 vCPUs (AMD EPYC).", "r²SCAN+rVV10 states of a free atom in the DFT code (1 atoms): 39 s on 8 vCPUs (AMD EPYC).", "r²SCAN+rVV10 points that settle a minimum, and its search for lower states, in the DFT code, 2 runs (65 atoms): 38 to 41 s each on one H100.", "r²SCAN+rVV10 points that settle a saddle, and its search for lower states, in the DFT code (65 atoms): 58 s on one H100."]}